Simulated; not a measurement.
{"formula": "Rb2Pu(PO4)2", "space_group": "P-3", "property": "magnetic ground state among collinear orders", "method": {"name": "r²SCAN", "program": "dft", "known_error": "On compounds of Ce, Yb and the actinides in our tests, it told rightly whether a magnet has a net moment or is an antiferromagnet in 29 of 41, and gave moments to 30 of 43 that have no magnetic order."}, "notes": ["The moments are spins alone, and a site's is that within a sphere whose radius is about 0.4 of its atom's shortest bond.", "The values with spin–orbit coupling rest on a further run, with no atom moved and the spins started along c. All the others leave it out. A small change in an actinide's spin doesn't show that the coupling matters little.", "A partly filled 5f shell has several states in r²SCAN, and a calculation can end in one that is up to 0.1 eV per atom above the lowest, with another gap and another ranking of the magnetic orders.", "The moments on plutonium are the spins alone, without the orbital moment, which opposes the spin and is usually as large or larger. The real moments on plutonium, and their order, may be quite different, or they may vanish.", "r²SCAN puts the filled 5f levels of plutonium too high and the empty ones too low, so the real gap may be much wider than r²SCAN's, as it was by 1.5 to 2 eV in our tests of three dioxides."], "caution": "Some of these results are doubtful; see the notes after them.", "structure": {"cell": {"a": 5.267, "c": 9.676}, "sites": [["Rb", "2d", "1/3", "2/3", 0.3565], ["Pu", "1a", 0, 0, 0], ["P", "2d", "1/3", "2/3", 0.8043], ["O", "2d", "1/3", "2/3", 0.6478], ["O", "6g", 0.0807, 0.3722, 0.8606]], "relaxed_in": "r²SCAN", "starting_structure": "a guess, made by putting other elements into another crystal's structure, and relaxing or resizing it with learned potentials"}, "values": {"magnetic_order": "ferromagnetic", "kind_of_order_is_decided_in_this_method": false, "net_moment_μB_per_formula_unit": 4.0, "magnetisation_T": 0.2, "site_moments_μB": {"Pu": 3.59}, "with_spin_orbit": {"sizes_of_spin_moments_μB": {"Pu": 3.41}, "net_spin_moment_μB_per_formula_unit": 3.84}, "without_it_on_the_same_k_points": {"sizes_of_spin_moments_μB": {"Pu": 3.59}, "net_spin_moment_μB_per_formula_unit": 4.0}, "list_of_orders": [{"order": "spins opposed in none of the Pu–Pu pairs at 5.39 Å and all at 9.48 Å", "energy_meV_per_magnetic_atom": -0.1}, {"order": "parallel spins", "energy_meV_per_magnetic_atom": 0}, {"order": "spins opposed in 1/3 of the Pu–Pu pairs at 5.39 Å and all at 9.48 Å", "energy_meV_per_magnetic_atom": 1.2}, {"order": "spins opposed in 2/3 of the Pu–Pu pairs at 5.39 Å and all at 9.48 Å", "energy_meV_per_magnetic_atom": 2.1}]}, "ground_state": {"method": "r²SCAN", "program": "dft", "energy_above_hull_meV_per_atom": 0}, "notes_on_the_results": {"notes": ["By their coarse meshes of k-points, the list's energies can be several meV off.", "The magnetic order is undecided, since the lowest states are too close to rank with confidence. One of them has opposed spins and no net moment, and the values are for another.", "This is the lowest state found from five collinear starts. The list's distances and energies, per Pu, are from rougher runs with fewer k-points, on the structure to which parallel spins first relaxed. With the two compared states relaxed and with the full k-points, the best other state lies within 0.1 meV per Pu of it. The list leaves out further states, from +2.2 up."]}}